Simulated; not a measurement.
{"material": "A free film of zinc blende (F-43m) ZnO with (110) faces, 10 layers of cations thick, in a 2×2 cell, at its crystal's own lattice, with 3 × (HF taken up) on each face of the cell", "series": ["A free film of a compound in the phase zinc blende (F-43m) with (110) faces, 10 layers of cations thick, in a 2×2 cell, at its crystal's own lattice, with 3 × (HF taken up) on each face of the cell. What changes is the compound.", "A free film of zinc blende (F-43m) ZnO with (110) faces, 10 layers of cations thick, in a 2×2 cell, at its crystal's own lattice, with both faces ended alike. What changes is the ending."], "method": "Plane-wave PAW DFT in VASP 6.6.1, with static nuclei and a 600 eV cutoff, on a neutral periodic film of Zn40O40F6H6 with 14 Å of vacuum and a dipole correction. It was cut from the crystal's r²SCAN+rVV10 structure (indexed on a cell of 4.545, 4.545 and 4.545 Å at 90.0°, 90.0° and 90.0°), with a face of 6.428 × 9.091 Å at 90.0°. Energies are on a 3×1 k-mesh that is shifted off Γ. Levels are on a 3×2 one with Γ, which can miss a band's edge, and so are HSE06's energies, as differences from r²SCAN+rVV10's. One-shot HSE06 is HSE06's energy and levels on r²SCAN+rVV10's orbitals, without self-consistency. There is no vibrational energy, substrate or electrode. The learned potential PET-MAD, with an electrostatic term of ours, relaxed 642 arrangements of a face on 1 cut of the crystal, with the inside held, and then 47 whole films. With its steps, r²SCAN+rVV10 relaxed 3 structures, and this is the lowest that keeps the phase. The others ended +0.26 and +0.29 eV from it. No larger cell was searched, and no other phase unless the film fell into it. Its cations were cut only as they can be in the face's smallest cell. Every atom was free, with no symmetry. The other functionals' values are single points on that structure and on its crystal's. By our own marks, a film keeps its phase if at most a twentieth of its middle layers' bonds break, as few are new, and as vectors they lie within 0.35 Å of the crystal's on average. A bond that moves by over 1.2 Å counts as broken.", "known_errors": ["We have no measured energy for this sort of ending.", "The crystals' ionisation energies in HSE06, one-shot or self-consistent, against 9 from photoemission on oxides and GaN: 7% off on average (our mark is 10%), and 3 are too large in size; the changes between them are 71% off (mark 50%), and 24 of 27 go the right way. This missed our marks.", "A search with twice the effort, from another seed, found a lower form, by over 0.02 J/m², in 3 of 34 films with an ending or moved ions that keep their phase. The largest gain was 0.09 J/m², or 8% of their mean surface energy.", "The records give the forms so found, but a film with no such start may have missed as much.", "With hydrogen on the faces, the levels depend on which of several nearly tied arrangements is lowest. In 33 of our first 94 watered films with several forms, those within 0.1 eV of each other differed by over 0.5 eV in the vacuum's step, and by up to 1.9 eV, or 30% of an ionisation energy.", "In PBEsol, Quantum ESPRESSO's energies for each area differ from VASP's by 1.1% on average, in 82 of our bare films.", "On average over the 27 of our bare ZnO films that had both, one-shot HSE06 differs from self-consistent HSE06 by 0.4% in the energy for each area, +0.32 eV (+5.0%) in the ionisation energy and +0.09 eV (+3.4%) in the gap."], "thickness_at_the_crystal's_density_nm": 1.61, "r²SCAN+rVV10_phase": "Of the 96 bonds that its middle has as cut, it has broken 0, and it has made 0 new. As vectors they lie 0.04 Å from the crystal's. The coordination there is 4.0. So it keeps its phase.", "energies": {"about": "The film's energy over that of its crystal and the gases, for the area of its two faces, so it's their mean. The cell takes up 6 HF, as free molecules at 0 K.", "surface_energy_J_per_m2": {"r²SCAN+rVV10": -0.168, "r²SCAN": -0.274, "PBEsol": -0.224, "LDA": -0.305, "one-shot HSE06": -0.29}, "the_compound's_usual_phase": "wurtzite (P6₃mc)", "the_film's_energy_over_that_phase's_crystal_and_the_gases_meV_per_cation": {"r²SCAN+rVV10": -13.6, "r²SCAN": -32.4, "PBEsol": -27.0, "LDA": -42.3, "one-shot HSE06": -30.2}, "its_own_crystal's_part_of_that_meV_per_cation": {"r²SCAN+rVV10": 17.1, "r²SCAN": 17.6, "PBEsol": 13.9, "LDA": 13.2, "one-shot HSE06": 22.6}, "coverage": "5.13 × (HF taken up) per nm²", "energy_of_the_change_from_the_bare_film_eV": {"for": "each (HF taken up)", "r²SCAN+rVV10": -1.834, "r²SCAN": -1.737, "PBEsol": -1.532, "LDA": -1.828, "one-shot HSE06": -1.6, "methods_agree_on_the_sign": "yes"}}, "r²SCAN+rVV10_stress": {"about": "The film's stress beyond its crystal's, as the mean of its two faces. It's positive where a face would shrink, and x is along the cell's first axis.", "surface_stress_N_per_m": {"xx": 2.17, "yy": -0.22, "xy": 0.0}}, "levels_eV": {"the_top's_vacuum_over_the_bottom's": {"r²SCAN+rVV10": -0.01, "r²SCAN": -0.01, "PBEsol": 0.0, "LDA": 0.0}, "about_the_edges": "Against the vacuum beside each face. The film's own edges are its last filled and first empty levels, wherever in the film they lie. The crystal's edges are those of the bulk, placed by the mean potential at the middle layers' cations, so they leave out surface states and confinement.", "the_film's_own_edges": {"r²SCAN+rVV10": {"top": {"ionisation_energy": 6.5, "electron_affinity": 5.05}, "bottom": {"ionisation_energy": 6.5, "electron_affinity": 5.05}, "gap": 1.45}, "one-shot HSE06": {"top": {"ionisation_energy": 7.55, "electron_affinity": 4.77}, "bottom": {"ionisation_energy": 7.56, "electron_affinity": 4.78}, "gap": 2.78}}, "the_crystal's_edges": {"r²SCAN+rVV10": {"top": {"ionisation_energy": 6.48, "electron_affinity": 5.4}, "bottom": {"ionisation_energy": 6.48, "electron_affinity": 5.41}, "gap": 1.08}, "one-shot HSE06": {"top": {"ionisation_energy": 7.53, "electron_affinity": 5.08}, "bottom": {"ionisation_energy": 7.53, "electron_affinity": 5.08}, "gap": 2.45}}, "change_in_the_crystal's_ionisation_energy_from_the_bare_film_as_the_faces'_mean": {"r²SCAN+rVV10": 0.29, "one-shot HSE06": 0.29, "methods_agree_on_the_sign": "yes"}}, "r²SCAN+rVV10_structure": {"about": "Coordinations are Hoppe's effective ones, with their weighted bond lengths. An anion's charge is Bader's, with its hydrogens'. A face's anions are those down to 1.2 Å under its outer layer of cations.", "space_group_within_0.05_A": "P1", "its_cut_leaves_two_like_faces": true, "the_crystal": {"coordination": 4.0, "bond_A": 1.968, "bader_charge_e": 1.26, "anions": ["4 O on 4 cations at 1.97 Å, -1.26 e"]}, "layers_of_cations_from_the_top": {"coordination": [4.3, 4.0, 4.0, 4.0, 4.0, 4.0, 4.0, 4.0, 4.0, 4.3], "bond_A": [2.012, 1.966, 1.969, 1.968, 1.969, 1.969, 1.968, 1.969, 1.966, 2.012], "bader_charge_e": [1.35, 1.27, 1.26, 1.26, 1.26, 1.26, 1.26, 1.26, 1.27, 1.35]}, "spacings_between_them_A": [1.753, 1.552, 1.629, 1.593, 1.618, 1.593, 1.629, 1.552, 1.754], "their_changes_from_the_crystal's_percent": [9.1, -3.4, 1.3, -0.9, 0.7, -0.9, 1.3, -3.4, 9.1], "each_face's_anions_and_any_foreign_ones_inside": {"top": ["2 F on 2 cations at 2.08 Å, -0.78 e", "1 F on 3 cations at 2.14 Å, -0.79 e", "1 O on 3 cations at 1.93 Å, -1.23 e", "1 OH on 2 cations at 1.96 Å, -0.63 e", "2 OH on 3 cations at 2.02 Å, -0.62 e"], "bottom": ["2 F on 2 cations at 2.08 Å, -0.78 e", "1 F on 3 cations at 2.14 Å, -0.79 e", "1 O on 3 cations at 1.93 Å, -1.23 e", "1 OH on 2 cations at 1.96 Å, -0.63 e", "2 OH on 3 cations at 2.02 Å, -0.62 e"]}, "cell_A": [[6.428, 0.0, 0.0], [0.0, 9.091, 0.0], [0.0, 0.0, 30.8]], "fractional_positions": {"H": "0.5006 0.9588 0.7732; 0.0007 0.5519 0.7548; 0.0007 0.0340 0.7520; 0.7521 0.2835 0.2482; 0.7515 0.8008 0.2454; 0.2520 0.2075 0.2268", "F": "0.0004 0.8804 0.7723; 0.0012 0.3656 0.7646; 0.5005 0.6093 0.7311; 0.2514 0.8584 0.2692; 0.7519 0.6151 0.2355; 0.7518 0.1295 0.2279", "O": "0.5006 0.8526 0.7698; 0.5006 0.1536 0.7375; 0.0006 0.6332 0.7338; 0.0006 0.1125 0.7294; 0.2563 0.8742 0.6842; 0.7447 0.8741 0.6841; 0.7573 0.3755 0.6821; 0.2438 0.3753 0.6818; 0.5004 0.1230 0.6327; 0.5007 0.6229 0.6299; 0.0008 0.6306 0.6299; 0.0006 0.1236 0.6285; 0.2522 0.8745 0.5789; 0.7515 0.3750 0.5788; 0.7494 0.8744 0.5787; 0.2502 0.3746 0.5780; 0.5009 0.1244 0.5270; 0.0011 0.6251 0.5261; 0.5011 0.6248 0.5258; 0.0014 0.1250 0.5253; 0.7514 0.3748 0.4748; 0.2515 0.8748 0.4746; 0.7511 0.8752 0.4741; 0.2514 0.3743 0.4731; 0.5000 0.1239 0.4218; 0.0008 0.6247 0.4218; 0.5021 0.6247 0.4216; 0.0029 0.1243 0.4211; 0.7515 0.3731 0.3716; 0.7517 0.8803 0.3704; 0.2518 0.8725 0.3703; 0.2515 0.3725 0.3674; 0.9948 0.6249 0.3182; 0.5085 0.6249 0.3181; 0.4960 0.1235 0.3161; 0.0075 0.1236 0.3159; 0.7520 0.3621 0.2708; 0.7516 0.8823 0.2664; 0.2519 0.4032 0.2626; 0.2521 0.1014 0.2304", "Zn": "0.2496 0.7747 0.7422; 0.7513 0.7746 0.7422; 0.7624 0.2511 0.7345; 0.2390 0.2512 0.7343; 0.5005 0.0085 0.6889; 0.0006 0.5044 0.6809; 0.5006 0.4870 0.6790; 0.0006 0.9856 0.6767; 0.2560 0.7517 0.6319; 0.7454 0.7517 0.6317; 0.7502 0.2471 0.6304; 0.2508 0.2474 0.6298; 0.5007 0.0008 0.5798; 0.0009 0.5012 0.5785; 0.5008 0.4993 0.5775; 0.0009 0.9972 0.5765; 0.7511 0.2493 0.5268; 0.2514 0.7500 0.5268; 0.7508 0.7502 0.5264; 0.2512 0.2501 0.5255; 0.5009 0.0004 0.4744; 0.0014 0.4998 0.4741; 0.5014 0.4996 0.4737; 0.0017 0.9996 0.4731; 0.7514 0.2467 0.4236; 0.2516 0.7492 0.4228; 0.7513 0.7511 0.4218; 0.2516 0.2505 0.4202; 0.0018 0.4968 0.3701; 0.5012 0.4967 0.3699; 0.4965 0.0015 0.3687; 0.0070 0.0011 0.3682; 0.7519 0.2351 0.3234; 0.2517 0.7363 0.3214; 0.7515 0.7540 0.3194; 0.2518 0.2577 0.3111; 0.9904 0.5009 0.2657; 0.5136 0.5007 0.2657; 0.5027 0.0236 0.2581; 0.0010 0.0235 0.2580"}}, "run_times": ["a crystal's r²SCAN+rVV10 relaxation in VASP, with steps from PET-MAD, 2 runs (2 to 4 atoms): 262 to 283 s each on 8 vCPUs (AMD EPYC).", "a search of the faces with the learned potential PET-MAD, 5 runs (20 to 92 atoms): 55 to 380 s each on 16 vCPUs (AMD EPYC, Intel Xeon).", "a film's r²SCAN+rVV10 relaxation in VASP, with steps from PET-MAD (20 atoms): 623 s on 16 vCPUs (Intel Xeon).", "a film's r²SCAN+rVV10 relaxation in VASP, with steps from PET-MAD, 3 runs (92 atoms): 1,884 to 3,833 s each on 32 vCPUs (AMD EPYC, Intel Xeon).", "relaxations with the learned potential PET-MAD (92 atoms): 39 s on 8 vCPUs (AMD EPYC).", "a film's single points in VASP, in r²SCAN+rVV10, r²SCAN, PBEsol and the LDA, with Bader's charges by critic2 (92 atoms): 2,792 s on 32 vCPUs (Intel Xeon).", "a film's one-shot HSE06 single point in VASP, after one in r²SCAN+rVV10 (92 atoms): 2,745 s on 32 vCPUs (Intel Xeon).", "a crystal's single points in VASP, in r²SCAN+rVV10, r²SCAN, PBEsol and the LDA, with Bader's charges by critic2, 4 runs (2 to 8 atoms): 149 to 258 s each on 8 vCPUs (AMD EPYC).", "a crystal's one-shot HSE06 single point in VASP, after one in r²SCAN+rVV10 (8 atoms): 346 s on 16 vCPUs (Intel Xeon).", "a crystal's one-shot HSE06 single point in VASP, after one in r²SCAN+rVV10, 3 runs (2 to 4 atoms): 121 to 370 s each on 8 vCPUs (AMD EPYC, Intel Xeon).", "a film's single points in VASP, in r²SCAN+rVV10, r²SCAN, PBEsol and the LDA, with Bader's charges by critic2 (20 atoms): 473 s on 16 vCPUs (Intel Xeon).", "a film's one-shot HSE06 single point in VASP, after one in r²SCAN+rVV10 (20 atoms): 634 s on 16 vCPUs (AMD EPYC).", "a molecule's r²SCAN+rVV10 relaxation in VASP, and its single points in the other functionals (2 atoms): 496 s on 16 vCPUs (AMD EPYC)."]}